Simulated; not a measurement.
{"formula": "AuSb", "space_group": "P6_3/mmc", "property": "electric field gradients and quadrupole couplings", "method": {"name": "r²SCAN", "program": "dft", "known_error": "These runs use's own PAW data, which differ from the ground state's."}, "notes": ["The gradients are for atoms at rest. Vzz is the tensor's principal value of largest size. A coupling is the size of eQVzz/h, for the isotope's tabulated quadrupole moment Q (Stone, IAEA, INDC(NDS)-0833, 2021).", "Spin–orbit coupling is left out, which can move the gradients at and beside Au and Sb. In our tests it moved some heavy elements' by next to nothing, and Bi's in Bi₂Se₃ by over half."], "caution": "Some of these results are doubtful; see the notes after them.", "values": {"sites": {"Au": {"Vzz_1e21_V_per_m2": -5.67, "asymmetry": 0.0, "Vzz_axis": "along c (towards a neighbouring Au)", "isotope": "197Au", "quadrupole_coupling_size_MHz": 75.0, "highest_NQR_line_MHz": 37.5}, "Sb": {"Vzz_1e21_V_per_m2": -0.98, "asymmetry": 0.0, "isotope": "121Sb", "quadrupole_coupling_size_MHz": 12.8, "highest_NQR_line_MHz": 3.85}}}, "structure": {"cell": {"a": 4.423, "c": 5.598}, "sites": [["Au", "2a", 0, 0, 0], ["Sb", "2c", "1/3", "2/3", 0.25]], "relaxed_in": "r²SCAN", "starting_structure": "a calculated one from the Alexandria database"}, "ground_state": {"method": "r²SCAN", "program": "dft", "energy_above_hull_meV_per_atom": 60, "magnetic_order": "none"}, "notes_on_the_results": {"notes": ["By Löwdin's projections in the DFT code, Au's d orbitals hold 9.64 electrons, and dxy + dx²−y² − (dxz + dyz)/2 − dz² is −0.01, with z along the axis of Vzz. These counts move charge from anions to cations, so they compare only between sites with like neighbours, and to about 0.03 electron. A positive imbalance makes Vzz more positive, but uneven p orbitals, which aren't counted, often outweigh it.", "The gradient at Au is less sure than the known error says. Those of linear gold(I) were 11 to 38% too small, and those of square-planar gold(III) up to 1.9 mm/s off, most of all where the measured one is near zero.", "At Sb, a coarser mesh of k-points may change the gradient by up to a quarter, or by 0.04 × 10²¹ V/m² where it is small.", "The remaining notes are on the crystal's structure and ground state.", "Another structure of this formula, one from Alexandria in space group Fm-3m, lies 33 meV per atom below the crystal."]}, "run_times": {"this_property": ["r²SCAN single point with electric field gradients (4 atoms, 12,500 k-points): 25 s on 4 vCPUs (AMD EPYC).", "r²SCAN single point with electric field gradients on a coarser k-mesh as a check (4 atoms, 5,415 k-points): 32 s on 4 vCPUs (Intel Xeon).", "r²SCAN single point (4 atoms, 2,700 k-points): 18 s on 4 vCPUs (Intel Xeon).", "Together these used 5.0 vCPU-minutes."]}}